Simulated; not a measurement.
{"property": "migration barrier of a dopant or an impurity", "host": "ZnTe", "host_structure": "zinc-blende", "guest": "Ta", "defect": "interstitial Ta", "charge": 2, "unpaired_electrons": 3, "choice_of_charge": "A rough first look in r²SCAN tried the charges +4, +3, +2, +1 and 0. This one was taken as the lowest of those over part of the gap. It needn't be the stable one at a given Fermi level.", "definition": "The highest point of the lowest path that was found on which the guest can travel without end in at least one direction, counted from the defect's lowest form (a form is a relaxed local minimum), at a fixed charge and spin. As for diffusion in equilibrium, the path needn't pass through that form, though a guest that starts there has to get out of it first. The guest may take a host atom's site while that atom stays beside it (within 3.3 Å for the lowest form, unless the path has a lower one, and about 4.7 Å on the way, or 0.3 Å more in the larger cell). It leaves out the energy to form the defect, and any trapping at others.", "method": "Plane-wave PAW DFT in our DFT code, on the host's r²SCAN lattice, with the supercell fixed and all atoms free. Forms were relaxed from many starts and joined by climbing-image elastic bands, in r²SCAN at 420 eV, in 64 sites with 2×2×2 k-points. The search then went on from its low forms and hops in 128 sites with one mean-value k-point. In all it took 134 relaxations and 64 bands in r²SCAN. r²SCAN's barrier is from single points on the deciding structures, at 520 eV with 2×2×2 k-points. HSE06's adds to each of those the change from r²SCAN to HSE06 in the 64-site cell, where both relaxed the forms and the bands. HSE06 had no search of its own. The number of unpaired electrons was held, and a path on which it changes could be lower. A charged cell has a uniform background, and no correction, which would nearly cancel in a barrier. There is no zero-point, thermal, spin–orbit or added dispersion term.", "known_errors": "Against measured barriers of interstitials, r²SCAN missed 13 in covalent semiconductors, mostly silicon, by 0.11 eV on average (at worst 0.75 too low); 5 of H, Li and He in TiO₂, SnO₂ and In₂O₃ by 0.42 eV on average (at worst 1.15 too low); and 10 loosely measured ones, most in nitrides, by 0.43 eV on average (at worst 1.15 too low). HSE06 did about as well. None was of a halogen or in HfO₂, ZrO₂ or Al₂O₃, and a measured barrier can include trapping or be along a harder direction. The search can miss a lower form or path. A second one, with other random starts and twice the effort, moved 3 of 97 barriers by over 0.1 eV. VASP, on the same structures, came within 0.02 eV of 18 r²SCAN barriers of closed-shell defects in hosts with a gap, on average, and 0.11 at worst.", "doubts": ["Some of these results are doubtful; see the notes after them."], "migration_barrier_eV": {"r2SCAN": 1.87, "HSE06": 2.01}, "r2SCAN_barrier_is_for_travel": "in all three dimensions", "directions": {"about": "These are r²SCAN's as relaxed, and those by extent count from form A. Directions and planes are in the conventional cell, and stand for their equivalents, which together may span more dimensions than one path does. All but the lowest had a lighter search, and so are upper bounds.", "r2SCAN_barriers_by_extent_of_travel_eV": {"in all three dimensions": 1.88}}, "path": {"about": "Structures and energies here are r²SCAN's as relaxed, before the final single points, and energies count from form A. A letter stands for all of a form's copies by symmetry, and a hop may be taken either way. Up to five of the lowest forms are listed, with those on the path. Other atoms than those named may lie well off their sites.", "forms": {"A": {"r2SCAN_energy_eV": 0.0, "is": "Ta between the sites. Nearest to the guest are 4 Zn at 2.83 Å and 6 Te at 3.04 Å."}, "B": {"r2SCAN_energy_eV": 0.81, "is": "Ta on a site of Zn, with a displaced Zn atom 2.8 Å from it. Nearest to the guest are 4 Te at 2.73 to 2.76 Å and 1 Zn at 2.80 Å."}, "C": {"r2SCAN_energy_eV": 1.32, "is": "Ta between the sites. Nearest to the guest are 4 Te at 2.73 to 2.93 Å and 3 Zn at 2.87 to 2.90 Å."}}, "hops": [{"hop": 1, "between": ["A", "C"], "largest_moves": "Ta by 2.3 Å", "r2SCAN_energies_along_it_eV": [0.0, 0.58, 1.88, 1.64, 1.38, 1.33], "is_the_highest": true, "its_moments_or_occupations_change_on_the_way": true}, {"hop": 2, "between": ["C", "C"], "largest_moves": "Ta by 0.7 Å", "r2SCAN_energies_along_it_eV": [1.31, 1.33, 1.37, 1.33, 1.31]}], "a_sequence_of_hops_that_repeats": [1, 2, 1], "at_the_highest_saddle": "Nearest to the guest are 3 Zn at 2.70 to 2.86 Å and 3 Te at 2.70 to 2.75 Å."}, "other_spins_with_energies_over_this_lowest_form": [{"unpaired_electrons": 1, "lowest_form_eV": {"r2SCAN": 0.39}, "top_of_its_path_eV": {"r2SCAN": 1.74}}], "r2SCAN_as_relaxed_by_sites_in_the_supercell_eV": {"64": 1.88, "128": 1.88, "64, for the larger cell's form and saddle": 1.88}, "structures": {"about": "The cells are the host's r²SCAN ones. The atoms are those within 4.5 Å of the guest, in Å from it, as r²SCAN relaxed them. The saddle needn't lie beside the lowest form.", "space_group": "F-43m (216)", "conventional_cell_ang": [[6.114, 0.0, 0.0], [0.0, 6.114, 0.0], [0.0, 0.0, 6.114]], "supercell_ang": [[0.0, 12.227, 12.227], [12.227, 0.0, 12.227], [12.227, 12.227, 0.0]], "lowest_form": ["Ta 0.00 0.00 0.00", "Zn -1.63 1.64 1.64", "Zn 1.64 1.63 -1.63", "Zn -1.63 -1.64 -1.64", "Zn 1.64 -1.63 1.63", "Te 0.00 3.04 0.00", "Te 0.00 0.00 -3.04", "Te -3.04 0.00 0.00", "Te 0.00 0.00 3.04", "Te 3.04 0.00 0.00", "Te 0.00 -3.04 0.00"], "highest_saddle": ["Ta 0.00 0.00 0.00", "Zn -2.43 -0.78 -0.88", "Te -0.54 -2.51 0.86", "Te 2.53 0.71 0.74", "Te -0.58 0.82 -2.56", "Zn 0.95 2.49 -0.96", "Zn 0.96 -0.88 2.55", "Zn -2.14 2.20 2.26", "Te -0.63 3.75 0.72", "Te -3.76 0.74 0.76", "Te -0.64 0.72 3.86", "Te 2.43 -2.34 -2.34", "Zn 1.01 -3.96 -0.85", "Zn 0.98 -0.87 -3.98", "Zn 4.06 -0.89 -0.87"]}, "notes_on_the_results": {"doubts": ["The search reached its limit of time before it had tried every likely hop, so a lower path is likelier than usual.", "If the spin changes on the way, to 1 unpaired electrons, the barrier in r²SCAN could be as low as 1.74 eV. The crossing between the spins wasn't calculated."]}, "warnings_in_any_run_including_those_set_aside": {"cutoff_below_recommended": "The cutoff of 420 eV is below the recommended 500 eV.", "changed_orbitals": "An atom's p, d or f electrons moved to other orbitals or atoms between two SCF runs.", "neb_electronic_states": "The barrier may be based on energies from two different electronic states.", "neb_end_point": "The first end point has a residual force of 0.0596 eV/Å, so the barrier from this end point is underestimated.", "barrier_in_doubt": "The barrier may be inaccurate."}, "run_times": ["a first look at one charge, with several r²SCAN relaxations side by side, in our DFT code (65 atoms): 3,812 s on 16 vCPUs (AMD EPYC).", "a stretch of the search, which is many r²SCAN relaxations and elastic bands, in our DFT code, 15 runs (65 to 129 atoms): 1,768 to 7,769 s each on 32 vCPUs (AMD EPYC).", "r²SCAN single point, in our DFT code, 6 runs (65 atoms): 89 to 237 s each on 16 vCPUs (AMD EPYC).", "r²SCAN single point, at the higher cutoff and on the finer mesh, in our DFT code, 5 runs (129 atoms): 509 to 1,008 s each on 16 vCPUs (AMD EPYC, Intel Xeon).", "relaxations in r²SCAN and then in HSE06, in our DFT code, 2 runs (65 atoms): 687 to 1,004 s each on 16 vCPUs (AMD EPYC).", "elastic bands in r²SCAN and then in HSE06, with their ends' relaxations, in our DFT code, 6 runs (65 atoms): 1,661 to 8,440 s each on 32 vCPUs (AMD EPYC, Intel Xeon).", "HSE06 single point, in our DFT code (65 atoms): 939 s on 16 vCPUs (AMD EPYC).", "HSE06 single point, in our DFT code (65 atoms): 703 s on 32 vCPUs (AMD EPYC).", "relaxations in r²SCAN and then in HSE06, in our DFT code (65 atoms): 1,099 s on 32 vCPUs (AMD EPYC)."]}